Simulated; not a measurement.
{"formula": "MnPd2O6", "space_group": "P-31m", "property": "a calculation that gave no result", "of": {"calculation": "the peeling of one layer"}, "method": {"name": "the peeling of one layer, for the crystal as relaxed in r²SCAN+rVV10", "program": "The DFT code for the ground state"}, "notes": ["Those differ slightly, which adds to the error of any difference between the runs, and can by itself fail a check.", "The remaining notes are on the crystal's structure and ground state.", "Without a U, the gap in r²SCAN+rVV10 of a compound with moments on an open d shell can be several times too narrow.", "r²SCAN+rVV10 can choose the wrong magnetic order, or give one to a crystal that really has none."], "caution": "The crystal's structure or ground state is in some doubt; see the notes after the results.", "structure": {"cell": {"a": 5.163, "c": 4.27}, "sites": [["Mn", "1a", 0, 0, 0], ["Pd", "2c", "1/3", "2/3", 0], ["O", "6k", 0.3208, 0, 0.2256]], "relaxed_in": "r²SCAN+rVV10", "starting_structure": "a calculated one from the Alexandria database"}, "ground_state": {"method": "r²SCAN+rVV10", "program": "dft", "energy_above_hull_meV_per_atom": 70, "magnetic_order": "ferromagnetic", "kind_of_order_is_decided_in_this_method": false}, "notes_on_the_results": {"notes": ["One of the crystal's layers was to be taken out into vacuum, but its magnetic electrons settled in another state than they have in the crystal, so the two energies can't be compared.", "The remaining notes are on the crystal's structure and ground state.", "The magnetic order is undecided, since the lowest states are too close to rank with confidence.", "The gap depends on the order: in r²SCAN+rVV10 and on the same k-points, another state, with opposed spins and no net moment, has a gap that is 0.20 eV wider."]}, "run_times": {"this_calculation": ["r²SCAN+rVV10 single point, 2 runs (9 atoms, spin-polarised): 8 s (175 k-points) and 9 s (25 k-points, cell with vacuum) on 4 vCPUs (AMD EPYC).", "r²SCAN+rVV10 single point (9 atoms, 25 k-points, spin-polarised, cell with vacuum): 24 s on 16 vCPUs (AMD EPYC).", "Together these used 7.5 vCPU-minutes."]}}